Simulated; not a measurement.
{"formula": "Gd2Mo3O12", "space_group": "P-42_1m", "property": "core-level shift in X-ray photoemission", "of": {"line": "O 1s", "reference": "IrO₂, in space group 136"}, "method": {"name": "r²SCAN without spin–orbit coupling, with a core electron taken out of one atom in a supercell of 68 atoms, and the valence electrons relaxed (ΔSCF). Our own script subtracts the reference crystal's result", "program": "VASP 6.6.1, with our DFT code and pydefect 0.10.1 for a charged supercell's images", "known_error": "Our only tests on magnets were ten lines of Fe, Co, Ni, NiO, Co₃Sn₂S₂, CuBi₂O₄ and VN (to which r²SCAN gives moments), of which divalent Cu's lay 1.5 eV below the measured one, and the others from 0.7 below to 0.4 above, while in ionic oxides without moments most lines were about 1 eV too high."}, "notes": ["The spins were started in the crystal's antiferromagnetic order. The reference, IrO₂, is calculated with no moments allowed, so any shift includes what the moments themselves do.", "The hole leaves the supercell charged. The screening part includes a correction of +0.54 eV for its periodic images, with the electrons' permittivity of 3.5 to 3.7 that our DFT code gives in PBEsol+U.", "Counted from the valence band's top, as the known error's measurements of such crystals are too, a shift tells as much of that top as of the atom's charge. Counted from the Fermi level, as most spectra are, the line would lie higher by up to that top's real distance from the conduction band. The top is r²SCAN's, whose error differs between kinds of state, so a small shift between two crystals with unlike tops may be the functional's.", "The f states of Gd are treated as ordinary bands, without spin–orbit coupling or a correction for their correlation. If they lie at the valence band's top, the energy, which is counted from there, is less sure than usual.", "The sites of O are numbered as the structure lists them, and a value without a site is the mean over its atoms.", "A positive shift is a higher binding energy than the reference's. The initial-state part is from the level's depth in the ground state, and the screening part is positive where the hole is screened less well than in the reference. Satellites, vibrations and surfaces are left out.", "The level's depth is from the crystal's own cell, and the screening part from two runs of the supercell with the same settings, with the hole and without. There the hole's atom is a species of its own, and the others may have softer PAW files.", "The reference was calculated at its measured structure.", "The remaining notes are on the crystal's structure and ground state.", "A real form can lie above another if it is made at high pressure or temperature. DFT can also misrank two forms, as r²SCAN puts rutile above anatase, and hcp Co above bcc.", "In a wide-gap oxide of Ti, V, Nb, Ta, Mo or W, the gap in r²SCAN is typically 0 to 15% below the measured edge of absorption, by our tests.", "r²SCAN can choose the wrong magnetic order, or give one to a crystal that really has none."], "caution": "The crystal's structure or ground state is in some doubt; see the notes after the results.", "values": {"binding_energy_from_the_valence_band_top_eV": 527.98, "binding_energy_shift_eV": -2.02, "initial_state_part_eV": -3.53, "screening_part_eV": 1.51, "binding_energy_from_the_valence_band_top_by_site_eV": {"O1": 528.06, "O2": 528.16, "O3": 528.09, "O4": 527.75}, "binding_energy_shift_by_site_eV": {"O1": -1.94, "O2": -1.84, "O3": -1.91, "O4": -2.25}, "initial_state_part_by_site_eV": {"O1": -3.44, "O2": -3.38, "O3": -3.41, "O4": -3.77}, "screening_part_by_site_eV": {"O1": 1.5, "O2": 1.54, "O3": 1.49, "O4": 1.52}, "counted_from": "the valence band's top", "reference_counted_from": "the Fermi level"}, "structure": {"cell": {"a": 7.437, "c": 10.67}, "sites": [["Gd", "4e", 0.1875, 0.6875, 0.2615], ["Mo", "2a", 0, 0, 0], ["Mo", "4e", 0.2076, 0.7076, 0.6445], ["O", "4e", 0.1952, 0.6952, 0.4807], ["O", "4e", 0.3726, 0.8726, 0.6899], ["O", "8f", 0.0019, 0.2255, 0.7038], ["O", "8f", 0.0404, 0.8113, 0.0958]], "relaxed_in": "r²SCAN", "starting_structure": "a calculated one from the Materials Project"}, "ground_state": {"method": "r²SCAN", "program": "our DFT code", "energy_above_hull_meV_per_atom": 10, "magnetic_order": "antiferromagnetic", "kind_of_order_is_decided_in_this_method": false}, "notes_on_the_results": {"notes": ["The remaining notes are on the crystal's structure and ground state.", "The crystal lies 10 meV per atom above another structure of this formula, a measured one (COD 4002087) in space group C2/c.", "The magnetic order is undecided, since the lowest states are too close to rank with confidence."]}, "run_times": {"this_property": ["Our DFT code, PBEsol+U DFPT permittivity and Born charges with their ground state (34 atoms, 3×3×3 k-mesh, 4×4×4 k-mesh for the field's response in a reduced basis, spin-polarised): 9.1 min on 16 vCPUs (AMD EPYC).", "pydefect, image-charge correction: 2 s on 4 vCPUs (Intel Xeon).", "Its runs, timed or not, include those on its reference."]}}